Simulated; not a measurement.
{"formula": "NdPdGe2", "space_group": "Cmcm", "property": "electron–phonon coupling and superconductivity", "method": {"name": "Harmonic phonons and their coupling to the electrons by linear response in r²SCAN, without spin–orbit coupling, and then the isotropic Eliashberg equations, with an assumed μ* of 0.13, the conventional value (arXiv:cond-mat/9604124), which we take at the phonons' root mean square energy", "program": "our DFT code", "known_error": "In our tests on 39 superconductors it gave 0.3 to 5.5 times the measured transition temperature, and typically 1.3 times, on 20 its λ was typically 1.5 times the value inferred from experiment, and a few metals that hardly superconduct, or don't, got transitions of up to 12 K, but no crystal in those tests has 4f moments."}, "notes": ["The mesh of phonons stands for a supercell 13 Å wide. The electrons' smearing of 0.4 eV, with which the phonons were calculated, can hide a weak charge-density wave. For the sums over the Fermi surface, the phonons and their coupling were interpolated onto a much denser mesh.", "The 4f moments of Nd, which would break the pairs and could remove any transition, are left out.", "Our own script gets the gap at 0 K, which is Δ and not 2Δ, from the isotropic transition by Mitrović's fit, the coherence length from that gap, and the penetration depth from λ and the plasma energy, as means over directions for a crystal without defects.", "The remaining notes are on the crystal's structure and ground state.", "Nd is calculated as trivalent, with its 4f electrons held in the core, so their moment and levels are left out. Its PAW file is pslibrary's, regenerated with an added f projector that was set by agreement with VASP."], "values": {"electron_phonon_coupling_lambda": 0.54, "lambda_by_the_element_that_moves": {"Nd": 0.15, "Pd": 0.14, "Ge": 0.25}, "three_lowest_branches_share_of_lambda_percent": 23, "most_strongly_coupled_share_of_the_zone_that_gives_half_of_lambda_percent": 40, "superconducting_temperature_without_4f_moments_K": 1.2, "superconducting_temperature_at_other_mu_star_without_4f_moments_K": {"0.10": 1.9, "0.16": 0.65}, "superconducting_temperature_anisotropic_without_4f_moments_K": 1.2, "superconducting_temperature_by_mcmillans_formula_without_4f_moments_K": 1.3, "superconducting_temperature_by_allen_and_dynes_formula_without_4f_moments_K": 1.3, "superconducting_gap_without_4f_moments_meV": 0.18, "gap_spread_without_4f_moments_percent": 38, "london_penetration_depth_without_4f_moments_nm": 53, "coherence_length_without_4f_moments_nm": 550, "sommerfeld_coefficient_with_phonon_enhancement_mJ_per_K2_per_mol_of_formula_units": 4.7, "states_of_both_spins_at_fermi_level_per_eV_per_atom": 0.32, "plasma_energy_eV": 4.6, "root_mean_square_fermi_speed_1e6_m_per_s": 0.71, "coupling_weighted_logarithmic_mean_phonon_energy_meV": 11, "coupling_weighted_root_mean_square_phonon_energy_meV": 13, "lambda_times_mean_square_phonon_energy_meV2": 93, "phonon_energy_below_which_half_of_lambda_lies_meV": 10, "highest_phonon_energy_meV": 31}, "structure": {"cell": {"a": 4.3, "b": 17.311, "c": 4.395}, "sites": [["Nd", "4c", 0, 0.1073, 0.25], ["Pd", "4c", 0, 0.3236, 0.25], ["Ge", "4c", 0, 0.4644, 0.25], ["Ge", "4c", 0, 0.7481, 0.25]], "relaxed_in": "r²SCAN", "starting_structure": "a calculated one from the Materials Project"}, "ground_state": {"method": "r²SCAN", "program": "our DFT code", "energy_above_hull_meV_per_atom": 6, "magnetic_order_without_4f_moments": "none"}, "notes_on_the_results": {"notes": ["The anisotropic transition temperature is from equations that let the gap vary over the Fermi surface, and follow the density of states away from the Fermi level. At a quarter of that temperature, the middle 90% of the states at the Fermi level have gaps of 0.14 to 0.21 meV, a spread of 38% of their mean.", "With an eighth of the points on the mesh for the Fermi surface, λ comes out within 1%, and the transition within 0.1 K. The full mesh's density of states is within 3% of the converged one. The phonons' own mesh wasn't refined. The phonons were calculated directly at none of the wavevectors that would double the primitive cell, so an instability there could be missed."]}, "run_times": {"this_property": ["Our DFT code, r²SCAN single point, 2 runs (8 atoms): 9 s (72 k-points) and 31 s (540 k-points) on 4 vCPUs (Intel Xeon).", "Our DFT code, r²SCAN relaxation (8 atoms, 280 k-points, 2 steps): 4 s on 16 vCPUs (AMD EPYC).", "Our DFT code, r²SCAN DFPT electron–phonon coupling with its ground state, Boltzmann resistivity and Eliashberg equations (8 atoms, 405 k-points, 15-point q-mesh, 7,680-point fine k- and q-mesh): 29 min on 60 vCPUs (Intel Xeon).", "Together these used 29 vCPU-hours."]}}